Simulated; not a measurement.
{"formula": "C4H10CaN2O10", "space_group": "C2/c", "property": "band gap under pressure", "method": {"name": "r²SCAN+rVV10, from cells of slightly less and more volume with the shape and atoms relaxed, at 0 K", "program": "dft", "known_error": "In our tests of r²SCAN on nine mostly stiff crystals without moments, the gap's dE/d ln V was on average 1.0 eV from the measured one and its dE/dP 7 meV per GPa, though a soft crystal's error per GPa can be many times that."}, "notes": ["Its molecules, chains or layers are only weakly bound to one another, so the modulus, and any slope per GPa, is rough.", "The remaining notes are on the crystal's structure and ground state.", "The gap in r²SCAN+rVV10 is typically 20 to 30% too narrow, by our tests."], "values": {"gap_slope_with_pressure_meV_per_GPa": -78.5, "gap_slope_with_log_volume_eV": 2.03, "least_direct_gap_slope_with_log_volume_eV": 1.79, "hydrostatic_bulk_modulus_GPa": 25.8}, "structure": {"cell": {"a": 12.095, "b": 8.066, "c": 10.268, "beta": 102.83}, "sites": [["Ca", "4e", 0, 0.1872, 0.25], ["C", "8f", 0.033, 0.4206, 0.5236], ["C", "8f", 0.1501, 0.4214, 0.4933], ["O", "8f", 0.0288, 0.2833, 0.0446], ["O", "8f", 0.0785, 0.0582, 0.878], ["O", "8f", 0.1374, 0.3851, 0.3539], ["O", "8f", 0.164, -0.0032, 0.2195], ["O", "8f", 0.1882, 0.2437, 0.818], ["N", "8f", 0.1451, 0.1059, 0.8047], ["H", "8f", 0.0416, 0.4082, 0.6317], ["H", "8f", 0.0529, 0.2072, -0.0188], ["H", "8f", 0.1883, 0.4564, 0.0148], ["H", "8f", 0.2034, 0.3278, 0.5541], ["H", "8f", 0.205, 0.4246, 0.326]], "relaxed_in": "r²SCAN+rVV10", "starting_structure": "a measured one from the Crystallography Open Database"}, "ground_state": {"method": "r²SCAN+rVV10", "program": "dft", "energy_above_hull_meV_per_atom": 467, "band_gap_eV": 3.95, "magnetic_order": "none"}, "notes_on_the_results": {"notes": ["With 2% less and more volume (steps of 0.02 in ln V), and the shape and atoms relaxed, the pressure changes by +0.55 and −0.48 GPa, which is a bulk modulus of 25.8 GPa. Each 1% of volume changes a by 0.28%, b by 0.22% and c by 0.36%, and the angles too.", "The r²SCAN+rVV10 gap changes by −43 meV when squeezed and by +38 meV when stretched, so dE/d ln V is 2.03 eV and dE/dP is −78.5 meV per GPa.", "The least direct gap changes by −37 meV when squeezed and by +34 meV when stretched, so its dE/d ln V is 1.79 eV and its dE/dP is −69.2 meV per GPa.", "The remaining notes are on the crystal's structure and ground state.", "Its volume ends 8% smaller than in the measured structure from which it began. The calculation leaves out thermal and zero-point expansion."]}, "run_times": {"this_property": ["r²SCAN+rVV10 relaxation in a fixed cell, 9 runs (54 atoms, 75 k-points): from 21 s (2 steps) to 46 s (8 steps) on 16 vCPUs (AMD EPYC), summing to 5.1 min.", "r²SCAN+rVV10 single point with band energies, 3 runs (54 atoms, 24 k-points): from 15 s (bands at 29 k-points) to 19 s (bands at 48 k-points) on 16 vCPUs (AMD EPYC), summing to 50 s.", "Together these used 95 vCPU-minutes."]}}